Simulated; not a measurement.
{"formula": "La8Y2Mg", "space_group": "C2/m", "property": "relaxed structure and formation energy", "method": {"name": "r²SCAN", "program": "dft", "known_error": "On alloys and other crystals with few anions or none in our tests, it missed measured formation enthalpies by 0.05 eV per atom and volumes by 1.5% on average. Its competing phases and elements may have used any of our builds. Put on one zero, their energies agreed within 0.13 meV per atom in nine of ten, but about one magnetic run in fifty ended in another state."}, "notes": ["The hull is built from a list of measured and predicted phases of these elements, in the same method. Most of those were relaxed by a learned potential and then loosely by DFT, which in a few left the potential's cell as it was.", "In our tests the cohesive energies of 22 transition metals missed by 0.4 eV per atom on average, and a compound carries its elements' errors in proportion.", "The states at the Fermi level are averaged over about 0.1 eV.", "A label such as La1 counts that element's sites, in the structure's order.", "The formation energy is relative to double hcp La, hcp Y (ferromagnetic in r²SCAN, unlike the real metal; the moments lower that metal by about 40 meV per Y atom) and hcp Mg.", "Our list of phases has no other structure of this formula, so none was compared."], "structure": {"cell": {"a": 17.324, "b": 5.836, "c": 9.207, "beta": 121.44}, "sites": [["La", "4i", 0.0835, 0, 0.4369], ["La", "4i", 0.1806, 0, 0.9382], ["La", "4i", 0.3701, 0, 0.8346], ["La", "4i", 0.4325, 0, 0.2798], ["Y", "4i", 0.2677, 0, 0.3944], ["Mg", "2a", 0, 0, 0]], "relaxed_in": "r²SCAN", "before_relaxation": {"source": "a calculated one from the Alexandria database", "space_group": "C2/m", "cell": {"a": 17.301, "b": 5.786, "c": 9.12, "beta": 120.73}, "sites": [["La", "4i", 0.0836, 0, 0.4385], ["La", "4i", 0.181, 0, 0.9392], ["La", "4i", 0.3722, 0, 0.8332], ["La", "4i", 0.4322, 0, 0.2802], ["Y", "4i", 0.2671, 0, 0.3933], ["Mg", "2a", 0, 0, 0]]}}, "values": {"formation_energy_eV_per_atom": 0.041, "energy_above_hull_meV_per_atom": 70, "cohesive_energy_eV_per_atom": 3.72, "band_gap_eV": 0.0, "states_at_fermi_level_per_eV_per_atom": 1.34, "unenhanced_sommerfeld_coefficient_mJ_per_K2_per_mol_of_atoms": 3.16, "density_g_per_cm3": 5.49, "volume_Å3_per_atom": 36.1, "magnetic_order": "none", "kind_of_order_is_decided_in_this_method": false, "dimensions_of_bonding": 3, "is_polar": false, "nearest_neighbours_Å": {"La–Y": 3.41, "La–Mg": 3.46, "La–La": 3.47}, "neighbours": {"La1": "3 Y (1 at 3.41 and 2 at 3.66 Å), 1 Mg at 3.49 Å and 9 La at 3.64 to 4.18 Å", "La2": "1 Mg at 3.46 Å, 10 La at 3.50 to 4.05 Å and 1 Y at 3.65 Å", "La3": "3 Y (1 at 3.47 and 2 at 3.66 Å), 2 Mg at 3.51 Å and 8 La at 3.65 to 4.18 Å", "La4": "10 La at 3.47 to 4.07 Å and 1 Y at 3.52 Å", "Y": "8 La at 3.41 to 3.66 Å, 2 Y at 3.73 Å and 1 Mg at 4.14 Å", "Mg": "8 La (2 at 3.46, 2 at 3.49 and 4 at 3.51 Å) and 2 Y at 4.14 Å"}, "energy_above_that_mixture_meV_per_atom": 70}, "notes_on_the_results": {"notes": ["DFT reaches this structure both by itself and after a learned potential has taken the relaxation's first steps. No distortion of lower symmetry was looked for, except any that an order of spins or orbitals brings, so the crystal may be unstable against one.", "No lower state came from starting with parallel or opposed spins.", "Without a learned potential's first steps, moments of up to 0.11 μB survive, but gain under 1 meV per atom."]}, "run_times": {"relaxation_and_ground_state": ["The learned potential PET-MAD, first guess at the structure, which DFT may not use (11 atoms): 14 s on 4 vCPUs (AMD EPYC).", "r²SCAN single point, 4 runs (11 atoms): from 22 s (80 k-points, light settings) to 78 s (24 k-points, spin-polarised) on 4 vCPUs, summing to 2.6 min.", "r²SCAN single point, 25 runs (spin-polarised, light settings): from 14 s to 69 s (both of those: 11 atoms, 80 k-points) on 16 vCPUs, summing to 16 min.", "r²SCAN relaxation, 7 runs (11 atoms): from 38 s (108 k-points, 6 steps) to 4.0 min (108 k-points, spin-polarised, 7 steps) on 16 vCPUs (Intel Xeon), summing to 12 min.", "r²SCAN single point with band energies (11 atoms, 120 k-points, bands at 174 k-points): 32 s on 16 vCPUs (Intel Xeon).", "Together these used 7.6 vCPU-hours."]}}